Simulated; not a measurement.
{"step": "CH3F* → CH3* + F*", "face": "Cu(111)", "about": "Part of a network of reactions for the thermal atomic layer deposition of Cu on itself. The slab was cut from the crystal at rev-vdW-DF2's lattice (a = 3.608 Å), and is 6.2 Å thick, with its lowest 50% of atoms held. In rev-vdW-DF2's tests of this slab with Cl, CO and an adatom, a finer k-mesh than the energies' moved an energy of adsorption by up to 0.02 eV (1.4%), a wider cell (where the site was the same) by 0.03 eV (2.2%), and more held layers by 0.04 eV (3.0%), where the percentages are of those energies' mean size.", "method": "Plane-wave PAW DFT in our DFT code. rev-vdW-DF2 made the structures and vibrations, from starts that learned potentials proposed, and r²SCAN+rVV10, optB88-vdW and RPBE are single points on those structures. optB88-vdW is close kin to rev-vdW-DF2, so their agreement shows little, and RPBE has no dispersion, so it binds large fragments too weakly. A star marks what is adsorbed. Each fragment is alone in its cell on a clean face, where a film that grows is crowded and rough. Energies are electronic, with no zero-point energy unless they say so. The slab is Cu64, with its lowest 32 atoms held, in a cell of 0.90 nm² by 22.5 Å, with a dipole correction. Its k-mesh is 2×2 shifted for structures and 4×4 shifted for energies, which are extrapolated from a Gaussian smearing of 0.2 eV. Each energy had a search for lower electronic states. rev-vdW-DF2's also tested for a magnet, and the other methods have spin only where it found one. Wavenumbers are with the slab held still, so by the reduced mass the stretch of a bond to one of its atoms is too low, by up to about half where that atom is much the lighter. Reactants and products are each at their lowest found, and apart, from runs that aren't among those timed here. Free molecules and solids were relaxed in rev-vdW-DF2 too, in cells and meshes of their own, and each method has one cutoff for them and the slab. Atoms count as bonded within 1.22 times the sum of their covalent radii plus 0.1 Å, and hollows of different stacking aren't told apart.", "search": "The learned potential PET-MAD began 18 scans and 40 guesses with the bonds half made, and refined the lowest, which it also tried at 24 other places. Another learned potential climbed from 32 copies of the lowest tops. DFT tried 3 of the lowest paths, and a lower one may exist. Moves between sites and conformers are taken to be faster than the step. One calculator jumped between all these structures, which is the likely cause of any warning on its trajectory's energy.", "known_errors": ["Against 15 barriers of small molecules on Ru, Rh, Ir and NiAl, derived from measurements (three are those of functionals that match molecular beams, one of them RPBE), the mean absolute error was 0.41 eV (46% of the mean size) in rev-vdW-DF2, 0.50 (55%) in r²SCAN+rVV10, 0.35 (39%) in optB88-vdW and 0.16 (18%) in RPBE. On average rev-vdW-DF2 put the 7 from the gas 0.56 eV (77%) too low, the 5 splittings on the surface 0.29 eV (31%) too low and the 3 recombinations 0.28 eV (22%) too high. In rev-vdW-DF2, 29 differences between them of over 0.2 eV (0.87 on average) were 58% off, and 86% had the right sign. So rev-vdW-DF2 missed our pass mark (0.2 eV and 25%, with differences under 50% off and 85% right in sign). RPBE met it. Trends between faces are barely tested. No measured case had a halogen, a precursor or a large ligand, or was on Mo or a silicide.", "A random 162 steps were searched again on PET-MAD alone, about three times as hard and from another seed. In rev-vdW-DF2 its top was over 0.1 eV lower (about 14% of a typical barrier) in 24, and that much higher in 11. Only 10 of the lower ones were converged saddles that lead to the products, and those were at most 0.5 eV lower.", "As a test of the program alone, VASP made r²SCAN+rVV10 single points on the same structures for 1099 steps of smaller fragments without spin. Its barriers differed from our DFT code's by a mean 0.004 eV (0.6% of their mean size), and by at most 0.03."], "outcome": "The top is a saddle that was converged on DFT's forces, with a negative curvature along its mode. DFT relaxations from its two sides gave the structures before and after it. Those could stop at 0.05 eV/Å, so either may be a shelf and no true minimum.", "top_above_the_reactants_eV": {"rev-vdW-DF2": 1.35, "r²SCAN+rVV10": 1.15, "optB88-vdW": 1.29, "RPBE": 1.46, "range": "0.31 eV, 24% of their mean size (0.20 eV without RPBE)"}, "top_above_the_free_molecule_eV": {"rev-vdW-DF2": 1.17, "r²SCAN+rVV10": 0.88, "optB88-vdW": 1.06, "RPBE": 1.58, "range": "0.70 eV, 60% of their mean size (0.29 eV without RPBE)", "signs": "agree"}, "reaction_energy_eV": {"rev-vdW-DF2": -0.28, "r²SCAN+rVV10": -0.74, "optB88-vdW": -0.23, "RPBE": 0.17, "range": "0.91 eV, 256% of their mean size (0.51 eV without RPBE)", "signs": "differ, but only by RPBE's"}, "rates": {"about": "By transition-state theory, at kT/h over the highest in free energy of the top and the two sides, with no tunnelling, diffusion or count of equivalent paths. Where two fragments meet, a constant is per site, and is to be multiplied by both coverages. The adsorbate's atoms vibrate harmonically on a rigid slab, with imaginary modes and those under 50 cm⁻¹ raised to that, which understates the entropy of what is loosely bound.", "°C": [200, 300, 400], "forward": {"rev-vdW-DF2_zero_point_change_to_the_top_eV": -0.15, "rev-vdW-DF2_prefactor_over_the_top_at_300_°C_per_s": "6.1e+12", "log10_rate_constant_per_s": {"rev-vdW-DF2": [-0.1, 2.3, 4.0], "r²SCAN+rVV10": [2.0, 4.0, 5.4], "optB88-vdW": [0.5, 2.7, 4.3], "RPBE": [-1.3, 1.3, 3.1], "range": [3.3, 2.7, 2.3], "range_without_RPBE": [2.1, 1.7, 1.4]}}, "backward": {"rev-vdW-DF2_zero_point_change_to_the_top_eV": -0.04, "rev-vdW-DF2_prefactor_over_the_top_at_300_°C_per_s": "4.7e+14", "log10_rate_constant_per_s": {"rev-vdW-DF2": [-2.3, 0.7, 2.9], "r²SCAN+rVV10": [-5.1, -1.6, 0.9], "optB88-vdW": [-1.3, 1.6, 3.6], "RPBE": [1.2, 3.6, 5.4], "range": [6.3, 5.2, 4.5], "range_without_RPBE": [3.8, 3.2, 2.7]}}, "from_the_gas": {"about": "Of an ideal gas that is trapped at every collision, and then either leaves or takes this step, on 15 sites a nm².", "collisions_per_site_and_s_at_10_Pa": [14000.0, 13000.0, 12000.0], "log10_chance_per_collision": {"rev-vdW-DF2": [-12.7, -10.4, -8.8], "r²SCAN+rVV10": [-9.6, -7.9, -6.7], "optB88-vdW": [-11.5, -9.5, -8.0], "RPBE": [-17.1, -14.1, -12.0], "range": [7.5, 6.2, 5.3], "range_without_RPBE": [3.1, 2.5, 2.1]}}}, "in_rev-vdW-DF2": {"apart": {"CH3F*": "no bond to the slab", "CH3*": "C to 3 Cu", "F*": "F to 3 Cu"}, "along_the_path": {"before": {"eV_against_the_top_on_the_structures_mesh": -1.35, "parting_C1–F5_Å": 1.41, "bonded": "no bond to the slab"}, "top": {"eV_against_the_top_on_the_structures_mesh": 0.0, "parting_C1–F5_Å": 2.18, "bonded": "F to 3 Cu"}, "after": {"eV_against_the_top_on_the_structures_mesh": -1.63, "parting_C1–F5_Å": 3.23, "bonded": "C to 3 Cu; F to 2 Cu"}}, "at_the_top": {"bonds_to_the_slab_Å": {"F5–Cu(s)": [2.15, 2.17, 2.18]}, "own_bonds_Å": {"C1–H2": 1.09, "C1–H3": 1.09, "C1–H4": 1.09}, "bader_charge_e": -0.47, "bader_charges_e": {"C1": 0.02, "H2": 0.06, "H3": 0.06, "H4": 0.07, "F5": -0.68}, "work_function_eV": {"clean": 5.02, "with_it": 4.59}, "d_band_centre_of_the_bonded_atoms_when_clean_eV": -2.44, "moment_of_the_cell_μB": 0.6, "largest_move_of_a_slab_atom_Å": 0.07, "wavenumbers_cm-1": "261i 31 49 60 101 117 199 453 466 786 1366 1366 3038 3213 3218", "structure_Å": "C1 0.00 0.00 3.62; H2 1.08 -0.02 3.54; H3 -0.56 -0.93 3.51; H4 -0.50 0.89 3.99; F5 -0.26 0.63 1.55; Cu(s) 1.03 1.41 0.02; Cu(s) -1.61 1.40 0.02; Cu(s) -0.29 -0.89 0.01"}}, "notes": ["In RPBE the reactant lies above the free molecule at this structure, so that method's rates here mean little.", "No barrier was sought between the gas and its adsorbed state."], "run_times": ["a search for a fragment's poses with the learned potential PET-MAD (69 atoms): 133 s on 16 vCPUs (AMD EPYC).", "a search for a step's saddles with the learned potential PET-MAD (69 atoms): 1,394 s on 16 vCPUs (Intel Xeon).", "rev-vdW-DF2 search for a saddle and its ends in our DFT code, with the learned potential PET-MAD choosing the steps, 3 runs (69 atoms): 946 to 1,626 s each on 16 vCPUs (AMD EPYC, Intel Xeon).", "rev-vdW-DF2 relaxation of a slab in our DFT code (64 atoms): 33 s on 16 vCPUs (AMD EPYC).", "rev-vdW-DF2 single point on a slab in our DFT code, with a search for lower electronic states, 3 runs (64 to 69 atoms): 61 to 580 s each on 16 vCPUs (AMD EPYC, Intel Xeon).", "r²SCAN+rVV10 single point on a slab in our DFT code, with a search for lower electronic states (64 atoms): 156 s on 16 vCPUs (AMD EPYC).", "optB88-vdW single point on a slab in our DFT code, with a search for lower electronic states (64 atoms): 51 s on 16 vCPUs (AMD EPYC).", "RPBE single point on a slab in our DFT code, with a search for lower electronic states (64 atoms): 42 s on 16 vCPUs (AMD EPYC).", "searches for saddles and their ends with a learned potential, and not DFT (69 atoms): 13 s on one shared H100.", "r²SCAN+rVV10 single point on a slab in our DFT code, with a search for lower electronic states, 2 runs (69 atoms): 166 to 189 s each on 32 vCPUs (AMD EPYC).", "optB88-vdW single point on a slab in our DFT code, with a search for lower electronic states, 2 runs (69 atoms): 149 to 203 s each on 32 vCPUs (AMD EPYC).", "RPBE single point on a slab in our DFT code, with a search for lower electronic states, 2 runs (69 atoms): 96 to 152 s each on 32 vCPUs (AMD EPYC).", "rev-vdW-DF2 force constants of an adsorbate by finite differences in our DFT code, 2 runs (69 atoms): 994 to 1,131 s each on 16 vCPUs (Intel Xeon).", "rev-vdW-DF2 single point on a slab in our DFT code, with a search for lower electronic states (69 atoms): 174 s on 32 vCPUs (AMD EPYC)."]}